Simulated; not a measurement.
{"formula": "CaCu2O3", "space_group": "Pmmn", "property": "relaxed structure and formation energy", "method": {"name": "r²SCAN", "program": "our DFT code", "known_error": "On oxides and halides in our tests, it missed measured formation enthalpies by 0.07 eV per atom and volumes by 1% on average. Its competing phases and elements may have used one too. Put on one zero, their energies agreed within 0.13 meV per atom in nine of ten, but about one magnetic run in fifty ended in another state."}, "notes": ["The hull is built from a list of measured and predicted phases of these elements, in the same method. Most of those were relaxed by a learned potential and then loosely by DFT, which in a few left the potential's cell as it was.", "In our tests the cohesive energies of 22 transition metals missed by 0.4 eV per atom on average, and a compound carries its elements' errors in proportion.", "A label such as O1 counts that element's sites, in the structure's order.", "The formation energy is relative to fcc Ca, fcc Cu and O₂ molecules.", "Its gap is called direct or indirect in the zone of the magnetic cell, which is twice as large as the crystal's primitive cell and folds its bands.", "r²SCAN can choose the wrong magnetic order, or give one to a crystal that really has none."], "caution": "Some of these results are doubtful; see the notes after them.", "structure": {"origin_choice": 2, "cell": {"a": 4.046, "b": 10.249, "c": 3.524}, "sites": [["Ca", "2a", 0.25, 0.25, 0.1164], ["Cu", "4e", 0.25, 0.5846, 0.377], ["O", "2b", 0.25, 0.75, 0.1526], ["O", "4e", 0.25, 0.0844, 0.5908]], "relaxed_in": "r²SCAN", "before_relaxation": {"source": "a calculated one from the Materials Project", "space_group": "Pmmn", "origin_choice": 2, "cell": {"a": 4.136, "b": 10.089, "c": 3.651}, "sites": [["Ca", "2a", 0.25, 0.25, 0.1122], ["Cu", "4e", 0.25, 0.5863, 0.3747], ["O", "2b", 0.25, 0.75, 0.1328], ["O", "4e", 0.25, 0.0849, 0.5884]]}}, "values": {"formation_energy_eV_per_atom": -1.569, "energy_above_hull_meV_per_atom": 36, "cohesive_energy_eV_per_atom": 4.63, "band_gap_eV": 1.16, "gap_is_direct": false, "least_direct_gap_eV": 1.19, "density_g_per_cm3": 4.89, "volume_Å3_per_atom": 12.18, "magnetic_order": "antiferromagnetic", "kind_of_order_is_decided_in_this_method": true, "net_moment_μB_per_formula_unit": 0.0, "dimensions_of_bonding": 3, "is_polar": false, "nearest_neighbours_Å": {"Cu–O": 1.87, "Ca–O": 2.23}, "neighbours": {"Ca": "6 O (2 at 2.23, 2 at 2.38 and 2 at 2.51 Å) [2 more O at 3.28 Å]", "Cu": "4 O (1 at 1.87, 1 at 1.89 and 2 at 2.03 Å) [CuO₄ square]", "O1": "2 Cu at 1.87 Å (130° apart) and 2 Ca at 2.23 Å", "O2": "3 Cu (1 at 1.89 and 2 at 2.03 Å) and 2 Ca at 2.38 and 2.51 Å"}, "shortest_distances_of_other_pairs_Å": {"Cu–Cu": 2.8, "Ca–Cu": 3.16, "Ca–Ca": 3.52}, "lowest_mixture_of_other_formulas": [{"formula": "CaCu3O4", "space_group": "Pm-3n", "share_of_atoms": 0.8, "formation_energy_eV_per_atom": -1.402, "structure_is_from": "the Materials Project"}, {"formula": "Ca2CuO3", "space_group": "Immm", "share_of_atoms": 0.2, "formation_energy_eV_per_atom": -2.418, "structure_is_from": "the Materials Project"}], "energy_above_that_mixture_meV_per_atom": 36}, "measured": ["The measured magnetic order is antiferromagnetic, at 12 K, by neutron diffraction, on a single crystal (Kiryukhin et al., arXiv:cond-mat/0009158, 2000).", "The measured ordered moment of its Cu atoms is 0.2 μB (quoted by Goiran et al., arXiv:cond-mat/0501647, 2005).", "The measured Néel temperature is 25.7 K, by neutron diffraction, on a single crystal (Kiryukhin et al., arXiv:cond-mat/0009158, 2000).", "A real order can be non-collinear, or repeat over a longer distance than any of the few arrangements that are calculated.", "An ordered moment that is measured by neutrons includes the orbital part, and in an antiferromagnet is lowered by zero-point fluctuations of the spins, while a calculated one is the spin within a sphere."], "notes_on_the_results": {"notes": ["DFT reaches this structure both by itself and after a learned potential has taken the relaxation's first steps. No distortion of lower symmetry was looked for, except any that an order of spins or orbitals brings, so the crystal may be unstable against one.", "Through its 6 O, Ca shares edges with 2 Ca and 4 Cu, and corners with 2 Ca (Ca–O–Ca 130°) and 8 Cu. Through its 4 O, Cu shares edges with 2 Ca and 2 Cu, and corners with 4 Ca and 3 Cu (Cu–O–Cu 130 to 174°).", "An estimate puts this formula's other structure higher. It rests on a stored DFT result in VASP's r²SCAN, shifted by a fit to the scale of our DFT code's r²SCAN. Only the shift depends on a structure that a learned potential relaxed. The nearest is in space group Cmmm, and is estimated to lie about 40 meV per atom higher.", "The relaxed crystal is itself among the listed phases, one from the Materials Project, and the Materials Project or the COD lists a sample in its space group.", "Without a U, the gap in r²SCAN of a compound with moments on an open d shell can be several times too narrow."]}, "run_times": {"relaxation_and_ground_state": ["Our DFT code, r²SCAN single point, 26 runs (12 atoms): from 10 s (60 k-points, spin-polarised) to 54 s (168 k-points, spin-polarised, light settings) on 4 vCPUs (AMD EPYC), summing to 9.4 min.", "Our DFT code, r²SCAN single point, 45 runs: from 6 s (12 atoms, 192 k-points, spin-polarised, light settings) to 26 s (24 atoms, 144 k-points, spin-polarised) on 16 vCPUs, summing to 11 min.", "Our DFT code, r²SCAN relaxation, 25 runs: from 9 s (24 atoms, 40 k-points, spin-polarised, 3 steps) to 38 s (24 atoms, 294 k-points, 4 steps) on 16 vCPUs, summing to 8.4 min.", "Our DFT code, r²SCAN single point with band energies, 4 runs (24 atoms, 144 k-points, spin-polarised): from 23 s (bands at 30 k-points) to 45 s (bands at 100 k-points) on 16 vCPUs, summing to 1.9 min.", "Together these used 6.4 vCPU-hours."]}}